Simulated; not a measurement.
{"formula": "Co3Cr(PO4)4", "space_group": "Pm", "property": "band gap and magnetic moments under pressure", "method": {"name": "r²SCAN+U (U = 2.3 eV on Co and 1 eV on Cr), from cells of slightly less and more volume with the shape and atoms relaxed, at 0 K", "program": "dft", "known_error": "In our tests of r²SCAN on nine mostly stiff crystals without moments, the gap's dE/d ln V was on average 1.0 eV from the measured one and its dE/dP 7 meV per GPa, though a soft crystal's error per GPa can be many times that, and those tests say nothing of a magnet's slopes."}, "notes": ["The remaining notes are on the crystal's structure and ground state.", "In our tests on oxides, the gap in r²SCAN with a U missed measured ones by 0.5 eV on average, and was about as often too wide as too narrow.", "r²SCAN+U can choose the wrong magnetic order, or give one to a crystal that really has none."], "caution": "Some of these results are doubtful; see the notes after them.", "values": {"gap_slope_with_pressure_meV_per_GPa": 2.9, "gap_slope_with_log_volume_eV": -0.2, "least_direct_gap_slope_with_log_volume_eV": -1.33, "log_moment_slope_with_log_volume": 0.04, "hydrostatic_bulk_modulus_GPa": 68.9}, "structure": {"cell": {"a": 4.772, "b": 5.754, "c": 9.63, "beta": 91.12}, "sites": [["Co", "1a", 0, 0, 0], ["Co", "1a", 0.3963, 0, 0.4996], ["Co", "1b", 0.4963, 0.5, 0.9629], ["Cr", "1b", 0.8921, 0.5, 0.461], ["P", "1a", 0.5558, 0, 0.8234], ["P", "1a", 0.8377, 0, 0.3204], ["P", "1b", 0.0683, 0.5, 0.1411], ["P", "1b", 0.3292, 0.5, 0.6405], ["O", "1a", 0.1531, 0, 0.3491], ["O", "1a", 0.2425, 0, 0.8511], ["O", "1a", 0.5938, 0, 0.6658], ["O", "1a", 0.7885, 0, 0.1639], ["O", "1b", 0.1203, 0.5, 0.2966], ["O", "1b", 0.2815, 0.5, 0.7967], ["O", "1b", 0.6395, 0.5, 0.6147], ["O", "1b", 0.7526, 0.5, 0.1104], ["O", "2c", 0.2162, 0.2912, 0.0697], ["O", "2c", 0.1696, 0.294, 0.5674], ["O", "2c", 0.7107, 0.2086, 0.8919], ["O", "2c", 0.6906, 0.2096, 0.3918]], "relaxed_in": "r²SCAN+U (U = 2.3 eV on Co and 1 eV on Cr)", "starting_structure": "a calculated one from the Materials Project"}, "ground_state": {"method": "r²SCAN+U", "program": "dft", "energy_above_hull_meV_per_atom": 46, "band_gap_eV": 0.97, "magnetic_order": "ferrimagnetic", "kind_of_order_is_decided_in_this_method": false}, "notes_on_the_results": {"notes": ["With 2% less and more volume (steps of 0.02 in ln V), and the shape and atoms relaxed, in the same magnetic order, the pressure changes by +1.43 and −1.33 GPa, which is a bulk modulus of 68.9 GPa. Each 1% of volume changes a by 0.29%, b by 0.47% and c by 0.24%, and the angles too.", "The r²SCAN+U gap changes by +3 meV when squeezed and by −5 meV when stretched, so dE/d ln V is −0.20 eV and dE/dP is 2.9 meV per GPa.", "The least direct gap changes by +26 meV when squeezed and by −27 meV when stretched, so its dE/d ln V is −1.33 eV and its dE/dP is 19.2 meV per GPa.", "The integral of the spin density's size, which is 0.60 μB per atom, changes by −0.09% when squeezed and by +0.08% when stretched, so d ln m/d ln V is 0.04. The net moment doesn't change.", "A slope of under 1 eV in the volume is within the method's error, so even its sign is unsure."]}, "run_times": {"this_property": ["r²SCAN+U relaxation in a fixed cell, 7 runs (24 atoms, 144 k-points, spin-polarised): from 50 s (4 steps) to 4.2 min (6 steps) on 16 vCPUs (AMD EPYC), summing to 15 min.", "r²SCAN+U single point with band energies, 3 runs (24 atoms, 144 k-points, bands at 45 k-points, spin-polarised): 43 to 49 s each on 16 vCPUs (AMD EPYC), summing to 2.3 min.", "Together these used 4.6 vCPU-hours."]}}